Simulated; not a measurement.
{"formula": "Sr5Si2As", "space_group": "I4/mcm", "property": "relaxed structure and formation energy", "method": {"name": "r²SCAN", "program": "dft", "known_error": "On alloys and other crystals with few anions or none in our tests, it missed measured formation enthalpies by 0.05 eV per atom and volumes by 1.5% on average. Its competing phases and elements may have used any of our builds. Put on one zero, their energies agreed within 0.13 meV per atom in nine of ten, but about one magnetic run in fifty ended in another state."}, "notes": ["A learned potential took the relaxation's first steps, and DFT finished it. No distortion of lower symmetry was looked for, except any that an order of spins or orbitals brings, so the crystal may be unstable against one.", "A label such as Sr1 counts that element's sites, in the structure's order.", "Our list of phases has no other structure of this formula, so none was compared.", "Its gap is called direct or indirect in the zone of the magnetic cell, which is twice as large as the crystal's primitive cell and folds its bands.", "r²SCAN can choose the wrong magnetic order, or give one to a crystal that really has none."], "structure": {"cell": {"a": 8.127, "c": 15.306}, "sites": [["Sr", "4c", 0, 0, 0], ["Sr", "16l", 0.1745, 0.6745, 0.1433], ["Si", "8h", 0.3908, 0.8908, 0], ["As", "4a", 0, 0, 0.25]], "relaxed_in": "r²SCAN", "before_relaxation": {"source": "a calculated one from the Alexandria database", "space_group": "I4/mcm", "cell": {"a": 8.134, "c": 15.4}, "sites": [["Sr", "4c", 0, 0, 0], ["Sr", "16l", 0.1748, 0.6748, 0.143], ["Si", "8h", 0.3904, 0.8904, 0], ["As", "4a", 0, 0, 0.25]]}}, "values": {"formation_energy_eV_per_atom": -0.742, "energy_above_hull_meV_per_atom": 8, "cohesive_energy_eV_per_atom": 3.39, "band_gap_eV": 0.37, "gap_is_direct": false, "least_direct_gap_eV": 0.44, "density_g_per_cm3": 3.74, "volume_Å3_per_atom": 31.59, "magnetic_order": "antiferromagnetic", "kind_of_order_is_decided_in_this_method": true, "net_moment_μB_per_formula_unit": 0.0, "dimensions_of_bonding": 3, "is_polar": false, "nearest_neighbours_Å": {"Si–Si": 2.51, "Sr–Si": 3.23, "Sr–As": 3.42}, "neighbours": {"Sr1": "4 Si at 3.30 Å, 8 Sr at 3.72 Å and 2 As at 3.83 Å", "Sr2": "3 Si (2 at 3.23 and 1 at 3.32 Å), 2 As at 3.42 Å and 4 Sr (1 at 3.70, 2 at 3.72 and 1 at 4.01 Å)", "Si": "1 Si at 2.51 Å and 8 Sr (4 at 3.23, 2 at 3.30 and 2 at 3.32 Å)", "As": "10 Sr (8 at 3.42 and 2 at 3.83 Å)"}, "lowest_mixture_of_other_formulas": [{"formula": "Sr2Si", "space_group": "Pnma", "share_of_atoms": 0.562, "formation_energy_eV_per_atom": -0.463, "structure_is_from": "the Materials Project"}, {"formula": "Sr3As2", "space_group": "Pnma", "share_of_atoms": 0.312, "formation_energy_eV_per_atom": -1.347, "structure_is_by_analogy": true}, {"formula": "SrSi", "space_group": "Cmcm", "share_of_atoms": 0.125, "formation_energy_eV_per_atom": -0.547, "structure_is_from": "the Materials Project"}], "energy_above_that_mixture_meV_per_atom": 8}, "notes_on_the_results": {"notes": ["The hull is built from a list of measured and predicted phases of these elements, in the same method. Most of those were relaxed by a learned potential and then loosely by DFT, which in a few left the potential's cell as it was. Unlike the crystal, the competing phases and elements weren't searched for opposed orders of spins that no one atom holds, which could lower some of them.", "The formation energy is relative to fcc Sr (ferromagnetic in r²SCAN, unlike the real metal; the moments lower that metal by about 8 meV per Sr atom), diamond Si and black As (not its usual form).", "The relaxed crystal is itself among the listed phases, one from Alexandria.", "Each spin is spread over several atoms or lies between them. The spin density's absolute value adds up to 0.92 μB per formula unit, and the moments within atomic spheres, without their signs, to 0.21. The state that counts as parallel spins has a net moment of 0.98 μB per formula unit."]}, "run_times": {"relaxation_and_ground_state": ["The learned potential PET-MAD, first guess at the structure, which DFT may not use (16 atoms): 18 s on 4 vCPUs (AMD EPYC).", "r²SCAN single point, 6 runs (16 atoms): from 11 s (75 k-points, light settings) to 37 s (75 k-points, spin-polarised, light settings) on 4 vCPUs (AMD EPYC), summing to 2.1 min.", "r²SCAN single point, 5 runs (16 atoms): from 11 s (200 k-points) to 17 s (75 k-points, spin-polarised, light settings) on 16 vCPUs (AMD EPYC), summing to 74 s.", "r²SCAN relaxation, 2 runs (16 atoms, 75 k-points, 5 steps): 14 s (spin-polarised) and 14 s on 16 vCPUs.", "r²SCAN single point, 15 runs (spin-polarised): from 31 s (16 atoms, 32 k-points, light settings) to 6.5 min (32 atoms, 100 k-points) on 4 vCPUs (Intel Xeon), summing to 30 min.", "r²SCAN single point, 2 runs (32 atoms, 108 k-points, spin-polarised): 45 s to 5.8 min each on 16 vCPUs (Intel Xeon).", "r²SCAN single point with band energies (32 atoms, 100 k-points, bands at 25 k-points, spin-polarised): 60 s on 16 vCPUs (Intel Xeon).", "r²SCAN single point with band energies (32 atoms, 100 k-points, bands at 10 k-points, spin-polarised): 4.2 min on 4 vCPUs (Intel Xeon).", "Together these used 4.9 vCPU-hours."]}}